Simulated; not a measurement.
{"formula": "C9H14CdKN3O10", "space_group": "P-1", "property": "band gap", "method": {"name": "HSE06, without phonons or spin–orbit coupling, but for the values that name the coupling", "program": "dft"}, "notes": ["HSE06's band edges were sought on its k-mesh, at points where the ground state's bands lie at or near their edges, and where its own levels pointed to a narrower gap. So a place that symmetry doesn't fix is usually taken from those bands, and is only rough.", "Coordinates of k are in the reciprocal axes of the conventional cell."], "caution": "The crystal's structure or ground state is in some doubt; see the notes after the results.", "values": {"band_gap_eV": 6.29, "gap_type": "indirect, but nearly direct", "valence_top_at": "zone-boundary point k = (0.5, 0, 0)", "conduction_bottom_at": "near k = (−0.32, 0.33, 0.08)", "least_direct_gap_eV": 6.32, "least_direct_gap_at": "near k = (−0.2, 0.11, 0.1)", "band_gap_with_spin_orbit_eV": 6.29}, "structure": {"cell": {"a": 8.34, "b": 9.386, "c": 9.819, "alpha": 95.63, "beta": 91, "gamma": 110.44}, "sites": [["K", "2i", 0.0447, 0.2932, 0.1628], ["Cd", "2i", 0.493, 0.6716, 0.7404], ["C", "2i", -0.0097, 0.8135, 0.4094], ["C", "2i", 0.0006, 0.6626, 0.3458], ["C", "2i", 0.176, 0.455, 0.6913], ["C", "2i", 0.2265, 0.942, 0.5779], ["C", "2i", 0.2328, 0.0394, 0.3566], ["C", "2i", 0.344, 0.1792, 0.8431], ["C", "2i", 0.4072, 0.2271, 0.9911], ["C", "2i", 0.4394, 0.0922, 0.7592], ["C", "2i", 0.4609, 0.1653, 0.5229], ["O", "2i", 0.1567, 0.8504, 0.6574], ["O", "2i", 0.1582, 0.0343, 0.2451], ["O", "2i", 0.1954, 0.5665, 0.7799], ["O", "2i", 0.2004, 0.8436, 0.0298], ["O", "2i", 0.2534, 0.5764, 0.1094], ["O", "2i", 0.3037, 0.4389, 0.6308], ["O", "2i", 0.3032, 0.429, 0.3549], ["O", "2i", 0.3689, 0.3346, 0.0544], ["O", "2i", 0.4001, 0.7335, 0.4428], ["O", "2i", 0.5093, 0.8396, 0.9491], ["N", "2i", 0.1577, 0.9323, 0.4467], ["N", "2i", 0.3756, 0.064, 0.6149], ["N", "2i", 0.387, 0.147, 0.3954], ["H", "2i", 0.0741, 0.1409, 0.6627], ["H", "2i", 0.0798, 0.2042, 0.4977], ["H", "2i", 0.0754, 0.6768, 0.2549], ["H", "2i", 0.0658, 0.6168, 0.4186], ["H", "2i", 0.229, 0.6545, 0.0637], ["H", "2i", 0.1932, 0.9171, 0.1046], ["H", "2i", 0.3049, 0.524, 1.0438], ["H", "2i", 0.2081, 0.1076, 0.8436], ["H", "2i", 0.3205, 0.8774, 0.0073], ["H", "2i", 0.3063, 0.4261, 0.4548], ["H", "2i", 0.3348, 0.5377, 0.3457], ["H", "2i", 0.3508, 0.2818, 0.7963], ["H", "2i", 0.4228, -0.0172, 0.7961], ["H", "2i", 0.425, 0.8392, 0.2387]], "relaxed_in": "r²SCAN+rVV10", "starting_structure": "a measured one from the Crystallography Open Database"}, "ground_state": {"method": "r²SCAN+rVV10", "program": "dft", "energy_above_hull_meV_per_atom": 97, "band_gap_eV": 5.04, "magnetic_order": "none"}, "notes_on_the_results": {"notes": ["Spin–orbit coupling doesn't change the gap in r²SCAN on this structure, and so is taken not to change HSE06's.", "The remaining notes are on the crystal's structure and ground state.", "The crystal's relaxation moved far from the starting structure.", "Its volume ends 6% smaller than in the measured structure from which it began."], "on_the_method": {"known_error": "In our tests on 19 crystals other than halides to which it gave over 6 eV, HSE06 missed the measured gap, mostly an edge of absorption, by 0.65 eV on average, and was usually too narrow."}}, "run_times": {"this_property": ["HSE06 single point with band energies (76 atoms, 8 k-points, bands at 6 k-points): 40 s on 32 vCPUs (AMD EPYC).", "r²SCAN single point, 2 runs (76 atoms): 10 s (18 k-points) and 29 s (60 k-points) on 16 vCPUs (AMD EPYC).", "r²SCAN single point with band energies, 3 runs (76 atoms, 18 k-points): from 16 s (bands at 15 k-points) to 44 s (bands at 70 k-points) on 16 vCPUs (AMD EPYC), summing to 90 s.", "r²SCAN+SOC single point with band energies (76 atoms, 18 k-points, with a search for the band edges over many further k-points): 46 s on 16 vCPUs (AMD EPYC).", "Together these used 68 vCPU-minutes.", "Of these, the runs added for a study of the band edges with spin–orbit coupling (methods run: r²SCAN, r²SCAN+SOC) used 47 vCPU-minutes.", "A calculation may also rest on runs that weren't added for it."]}}